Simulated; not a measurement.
{"formula": "Zr2TiPd4As4", "space_group": "Pm", "property": "electric field gradients and quadrupole couplings", "method": {"name": "r²SCAN", "program": "dft", "known_error": "In our tests on 74 crystals, 83 quadrupole couplings of various elements lay typically 10% from the measured ones, and within 25% four times in five, though small ones can be far off."}, "notes": ["The gradients are for atoms at rest. Vzz is the tensor's principal value of largest size. A coupling is the size of eQVzz/h, for the isotope's tabulated quadrupole moment Q (Stone, IAEA, INDC(NDS)-0833, 2021). A site's number counts its element's sites in the structure's order."], "caution": "Some of these results are doubtful; see the notes after them.", "structure": {"cell": {"a": 6.513, "b": 3.885, "c": 7.672, "beta": 90.69}, "sites": [["Zr", "1a", 0, 0, 0], ["Zr", "1b", 0.0837, 0.5, 0.3805], ["Ti", "1a", 0.5043, 0, 0.8716], ["Pd", "1a", 0.3985, 0, 0.2584], ["Pd", "1a", 0.9065, 0, 0.6294], ["Pd", "1b", 0.1805, 0.5, 0.7498], ["Pd", "1b", 0.6886, 0.5, 0.1276], ["As", "1a", 0.3263, 0, 0.5758], ["As", "1a", 0.794, 0, 0.3164], ["As", "1b", 0.296, 0.5, 0.0606], ["As", "1b", 0.7615, 0.5, 0.8051]], "relaxed_in": "r²SCAN", "starting_structure": "a calculated one from the Open Quantum Materials Database"}, "values": {"sites": {"Zr1": {"Vzz_1e21_V_per_m2": -3.13, "asymmetry": 0.25, "isotope": "91Zr", "quadrupole_coupling_size_MHz": 13.3, "highest_NQR_line_MHz": 3.95}, "Zr2": {"Vzz_1e21_V_per_m2": 4.69, "asymmetry": 0.82, "isotope": "91Zr", "quadrupole_coupling_size_MHz": 20.0, "highest_NQR_line_MHz": 5.45}, "Ti": {"Vzz_1e21_V_per_m2": -1.77, "asymmetry": 0.33, "isotope": "49Ti", "quadrupole_coupling_size_MHz": 10.6, "highest_NQR_line_MHz": 2.24}, "Pd1": {"Vzz_1e21_V_per_m2": null}, "Pd2": {"Vzz_1e21_V_per_m2": null}, "Pd3": {"Vzz_1e21_V_per_m2": null}, "Pd4": {"Vzz_1e21_V_per_m2": null}, "As1": {"Vzz_1e21_V_per_m2": 14.0, "asymmetry": 0.83, "Vzz_axis": "at 48° to its shortest bond (to Pd)", "isotope": "75As", "quadrupole_coupling_size_MHz": 105, "highest_NQR_line_MHz": 58.2}, "As2": {"Vzz_1e21_V_per_m2": 2.34, "asymmetry": 0.22, "Vzz_axis": "towards a neighbouring Pd", "isotope": "75As", "quadrupole_coupling_size_MHz": 17.6, "highest_NQR_line_MHz": 8.87}, "As3": {"Vzz_1e21_V_per_m2": 4.73, "asymmetry": 0.41, "Vzz_axis": "at 13° to its shortest bond (to Pd)", "isotope": "75As", "quadrupole_coupling_size_MHz": 35.5, "highest_NQR_line_MHz": 18.3}, "As4": {"Vzz_1e21_V_per_m2": 10.6, "asymmetry": 0.19, "Vzz_axis": "towards a neighbouring Pd", "isotope": "75As", "quadrupole_coupling_size_MHz": 79.4, "highest_NQR_line_MHz": 40.0}}}, "ground_state": {"method": "r²SCAN", "program": "dft", "energy_above_hull_meV_per_atom": 0, "magnetic_order": "none"}, "notes_on_the_results": {"notes": ["In 10²¹ V/m², Vzz comes out as −2.97 (asymmetry 0.27) at Pd1, −3.41 (asymmetry 0.29) at Pd2, +3.3 (asymmetry 0.32) at Pd3 and +1.46 (asymmetry 0.21) at Pd4. That isn't given as a value, since it's what is left of large parts that cancel, on which our codes have disagreed.", "By Löwdin's projections, As1's p orbital along the axis of Vzz holds 1.15 electrons, and the two across it 1.29 each on average; As3's p orbital along the axis of Vzz holds 1.28 electrons, and the two across it 1.31 each on average; As4's p orbital along the axis of Vzz holds 1.20 electrons, and the two across it 1.31 each on average. These counts move charge from anions to cations, so they compare only between sites with like neighbours, and to about 0.03 electron. In our tests an imbalance of under 0.2 electron followed the gradient poorly.", "At Zr1, Zr2 and Ti, a coarser mesh of k-points may change the gradient by up to a quarter, or by 0.04 × 10²¹ V/m² where it is small.", "Where the asymmetry is near 1, Vzz's sign and axis say little."]}, "run_times": {"this_property": ["r²SCAN single point with electric field gradients, 2 runs (11 atoms): 22 s (448 k-points) and 42 s (924 k-points) on 16 vCPUs (AMD EPYC).", "r²SCAN single point (11 atoms, 448 k-points): 36 s on 16 vCPUs (AMD EPYC).", "Together these used 27 vCPU-minutes."]}}